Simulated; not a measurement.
{"formula": "Ti9Co2Ru18B8", "space_group": "P4/mbm", "property": "magnetic ground state among collinear orders", "method": {"name": "r²SCAN", "program": "dft", "known_error": "On metals of V to Ni other than oxides and halides in our tests, it told rightly whether a magnet has a net moment or is an antiferromagnet in 82 of 96, made strong magnets' net moments 14% too large on average, and gave moments to 13 of 22 that have no magnetic order. Its competing phases and elements may have used any of our builds. Put on one zero, their energies agreed within 0.13 meV per atom in nine of ten, but about one magnetic run in fifty ended in another state."}, "notes": ["The moments are spins alone, and a site's is that within a sphere whose radius is about 0.4 of its atom's shortest bond.", "A label such as Ti2 counts that element's sites, in the structure's order.", "The polarisation is averaged over about 0.1 eV.", "Moments that are too large can reverse the polarisation's sign, as they do in iron.", "r²SCAN puts the magnetic metals Cr, Fe and Co too low in energy beside many of their compounds, so one that has been made can seem unstable, most of all where that element is among its competing phases.", "In our tests r²SCAN made most magnetic metals' net moments too large, a few by over half. A weak moment can be several times too large, and even a large one may not be real."], "caution": "Some of these results are doubtful; see the notes after them.", "values": {"magnetic_order": "ferromagnetic", "kind_of_order_is_decided_in_this_method": true, "net_moment_μB_per_formula_unit": 6.46, "magnetisation_T": 0.17, "site_moments_μB": {"Ti2": -0.05, "Ti3": -0.07, "Ti4": -0.04, "Co": 2.27, "Ru1": 0.38, "Ru2": 0.34, "Ru4": 0.05}, "spin_polarisation_at_fermi_level_percent": 1, "list_of_orders": [{"order": "parallel spins", "energy_meV_per_magnetic_atom": 0}, {"order": "spins opposed in none of the Co–Co pairs at 2.34 Å, none at 2.98 Å and half at 11.26 Å", "energy_meV_per_magnetic_atom": 4.6}, {"order": "spins opposed in none of the Co–Co pairs at 2.34 Å, none at 2.98 Å and all at 11.26 Å", "energy_meV_per_magnetic_atom": 11.0}, {"order": "spins opposed in none of the Co–Co pairs at 2.34 Å, all at 2.98 Å and all at 11.26 Å", "energy_meV_per_magnetic_atom": 41}, {"order": "spins opposed in all of the Co–Co pairs at 2.34 Å, none at 2.98 Å and half at 11.26 Å", "energy_meV_per_magnetic_atom": 227}]}, "structure": {"cell": {"a": 17.491, "c": 2.981}, "sites": [["Ti", "2a", 0, 0, 0], ["Ti", "4g", 0.1714, 0.6714, 0], ["Ti", "4g", 0.3018, 0.8018, 0], ["Ti", "8i", 0.0353, 0.812, 0], ["Co", "4g", 0.0473, 0.5473, 0], ["Ru", "4h", 0.4187, 0.9187, 0.5], ["Ru", "8j", 0.0516, 0.669, 0.5], ["Ru", "8j", 0.069, 0.0985, 0.5], ["Ru", "8j", 0.0813, 0.2552, 0.5], ["Ru", "8j", 0.1679, 0.7892, 0.5], ["B", "8i", 0.0371, 0.3353, 0], ["B", "8i", 0.1211, 0.1697, 0]], "relaxed_in": "r²SCAN", "starting_structure": "a calculated one from the Materials Project"}, "ground_state": {"method": "r²SCAN", "program": "dft", "energy_above_hull_meV_per_atom": 24}, "notes_on_the_results": {"notes": ["By their coarse meshes of k-points, the list's energies can be several meV off.", "This is the lowest state found from 11 collinear starts. The list's distances and energies, per Co, are from rougher runs with fewer k-points, on the structure relaxed from parallel spins. With the full k-points, and relaxed only where that promised a gain, the best other state lies 5.9 meV per Co higher. The list leaves out further states, from +45 up."]}}